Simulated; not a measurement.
{"title": "Si₂H₆(g) + H* → SiH₃* + SiH₄(g), at a surface Si atom on H-covered Si(001)-2×1, strained by −3.0% in its plane", "sort": "exchange with a surface group", "process": "epitaxy on Si from the vapour, or its doping, pretreatment or contamination", "equation": "Si₂H₆(g) + H* → SiH₃* + SiH₄(g)", "surface": "H-covered Si(001)-2×1, strained by −3.0% in its plane: rows of dimers, eight to a cell. Each dangling bond bears H. The site is a surface Si atom. In the equation, * marks a group on the surface.", "molecules": ["disilane"], "series": [{"series": "exchange with a surface group, as the strain changes (reaction: Si₂H₆(g) + H* → SiH₃* + SiH₄(g); crystal: Si; face: (001)-2×1; cover of the other sites: H; at a surface Si atom)", "what_changes": "the strain", "here": "strained by −3.0% in its plane"}, {"series": "exchange with a surface group, as the reaction changes (crystal: Si; face: (001)-2×1; cover of the other sites: H; strain: strained by −3.0% in its plane; at a surface Si atom)", "what_changes": "the reaction", "here": "Si₂H₆(g) + H* → SiH₃* + SiH₄(g)"}], "method": {"slab": "The slab has 7 atomic layers, and was built, before its strain, at the bulk's r²SCAN+rVV10 lattice constants. Its lowest two layers are held, as is the underside's ending of H. The top's reconstruction and cover were chosen, and weren't tested against others. For this record DFT relaxed all but the 64 held atoms of the slab's 160 (Si₁₁₂H₄₈), in a periodic cell of 14.91 by 14.91 Å at 90° (2.22 nm²) that is 30 Å high.", "dft": "Plane-wave PAW DFT in our DFT code, with a cutoff of 510 eV (around which the plane waves fade out), the single k-point (0.25, 0.25), Gaussian smearing of 0.02 eV and a dipole correction. Each gas is one molecule in a box, at the same cutoff. Structures were converged on r²SCAN+rVV10's own forces, to 0.03 eV/Å unless a doubt says otherwise, by our optimiser, in which a learned potential only chooses the next point. Each energy is then a single point with a search for lower electronic states, magnetic ones included. The values in HSE06-D3(BJ), rev-vdW-DF2, RPBE and ωB97M-V are such single points on r²SCAN+rVV10's structures, and not those methods' own minima or saddles. RPBE has no dispersion term, so can put a state that dispersion binds, as it does a large adsorbed molecule, far too high.", "search": "Paths were searched with the potential PET-MAD (PET-MAD-S 1.6, learned from r²SCAN without spin), with D3(BJ) added. From 2 choices of reacting atoms it relaxed 112 poses with the bonds half made, tried to climb from 16 of them to saddles, and drove the bonds from 10 other starts, and found 13 paths, repeats included. The choices were of these sorts: the two bonds swap partners; the molecule's Si atom gives one of its own H atoms to the leaving group, and takes the surface's. 3 of the lowest paths were then tried in DFT. The record gives one that runs downhill from the gas if there is one, and otherwise the lowest, preferring those without side reactions. Each saddle has a negative curvature in DFT, and was followed down on both sides. A lower path, or another reaction altogether, may exist. Any barrier between the gas and the path's start wasn't searched for in DFT.", "clusters": "A value “on a cluster” is the slab's in ωB97M-V, plus the named method's less ωB97M-V's on H16Si6, which is cut from each structure around the reacting atoms, with H on its 8 cut bonds. A gas is its own cluster. Those runs are our DFT code's, all-electron and scalar-relativistic, with the functionals in x2c-TZVPPall with added diffuse functions, and with no counterpoise correction. CCSD(T) is on restricted Hartree–Fock orbitals, with a frozen core and frozen natural orbitals, in x2c-TZVPPall, and MP2 adds the step to x2c-QZVPPall with diffuse functions, without extrapolating. Whatever the cluster leaves out, such as most of a molecule's binding by dispersion, stays the hybrid's. As a test of the cut, the change from r²SCAN+rVV10 to ωB97M-V in the barrier differs by 0.05 eV between cluster and slab, or 3% of that value.", "zero_point_terms": "They are harmonic, from the vibrations of 14 atoms at and around the reacting bonds, with all the others held. Each is for r²SCAN+rVV10's own states, and needn't suit a method whose value is between others.", "warnings": "The optimiser's points go through the program's interface for dynamics, which can warn of a trajectory's energy whenever the search jumps to an unrelated structure. A real change of electronic state at a given structure shows against its single point, and is then listed as a doubt."}, "known_errors": ["This sort of step hasn't been checked against measurements. Where 17 of our saddles' energies from the gas were set against experiments, mostly for small molecules on silicon and metals, r²SCAN+rVV10 was off by 0.38 eV on average (70% of their mean size), and too low in 16. On the same structures the error was 0.30 eV (55%) in rev-vdW-DF2, 0.28 eV (51%) in RPBE.", "In 94 random steps of this kind, a second search with two to four times the tries found a path more than 0.1 eV lower, or one with no barrier, in 6, where barriers averaged 1.0 eV. Six slower ones hadn't ended, and neither search can find a mechanism that wasn't among its routes.", "On our structures, mostly of non-metals, VASP's single points repeated 133 of r²SCAN+rVV10's barriers to 0.008 eV on average (1% of their mean size), and 159 reaction energies to 0.012 eV (1%). A finer k-mesh moved such values by under 0.01 eV on average (under 1%), and by 0.17 eV at most.", "Energies are electronic ones, extrapolated to no smearing, with no zero-point, thermal or entropy terms and no spin–orbit coupling. They hold for this slab and coverage, and the slab's size wasn't varied for this case."], "reacting_bonds": {"site_and_mechanism": "the molecule's Si atom gives one of its own H atoms to the leaving group, and takes the surface's", "bonds_to_form": ["Si161–Si11", "Si161–H159", "H166–Si162"], "bonds_to_break": ["Si161–Si162", "Si161–H166", "Si11–H159"]}, "outcome": "One saddle was found on the path.", "values": [{"quantity": "barrier", "definition": "The energy of the saddle less that of the adsorbed complex. The path itself starts 0.04 eV above the latter, and no barrier between those two was calculated.", "eV": {"r²SCAN+rVV10": 1.82, "CCSD(T) on a cluster": 1.98, "HSE06-D3(BJ)": 1.83, "rev-vdW-DF2": 1.71, "RPBE": 1.5, "ωB97M-V": 1.87}, "agreement": "The slab's 4 methods with dispersion span 0.16 eV, or 9% of r²SCAN+rVV10's value.", "zero_point_term_to_add_eV": {"r²SCAN+rVV10": -0.05}}, {"quantity": "saddle's energy from the gas", "definition": "The energy of the saddle less that of the reactants apart. It's negative where the saddle lies below the gas's level.", "eV": {"r²SCAN+rVV10": 1.53, "CCSD(T) on a cluster": 1.56, "HSE06-D3(BJ)": 1.34, "rev-vdW-DF2": 1.41, "RPBE": 1.93, "ωB97M-V": 1.43}, "agreement": "The slab's 4 methods with dispersion agree on the sign, and span 0.19 eV, or 12% of r²SCAN+rVV10's value. RPBE, without dispersion, has the same sign as r²SCAN+rVV10.", "zero_point_term_to_add_eV": {"r²SCAN+rVV10": -0.01}}, {"quantity": "reverse barrier", "definition": "The energy of the saddle less that of the path's end.", "eV": {"r²SCAN+rVV10": 1.96, "CCSD(T) on a cluster": 2.08, "HSE06-D3(BJ)": 1.94, "rev-vdW-DF2": 1.87, "RPBE": 1.91, "ωB97M-V": 1.94}, "agreement": "The slab's 4 methods with dispersion span 0.09 eV, or 5% of r²SCAN+rVV10's value.", "zero_point_term_to_add_eV": {"r²SCAN+rVV10": -0.03}}, {"quantity": "largest rise", "definition": "Each method's own largest rise from one state to a later one, between the reactants and the products, among the states that it calculated. In r²SCAN+rVV10 it's from the adsorbed complex to the saddle.", "eV": {"r²SCAN+rVV10": 1.82, "CCSD(T) on a cluster": 1.98, "HSE06-D3(BJ)": 1.83, "rev-vdW-DF2": 1.71, "RPBE": 1.93, "ωB97M-V": 1.87}, "agreement": "The slab's 4 methods with dispersion span 0.16 eV, or 9% of r²SCAN+rVV10's value.", "zero_point_term_to_add_eV": {"r²SCAN+rVV10": -0.05}}, {"quantity": "adsorption energy", "definition": "The energy of the adsorbed complex less that of the reactants apart. It's negative where the gas binds, before it reacts. Only places near the reacting sites were searched.", "eV": {"r²SCAN+rVV10": -0.29, "CCSD(T) on a cluster": -0.42, "HSE06-D3(BJ)": -0.49, "rev-vdW-DF2": -0.3, "RPBE": 0.43, "ωB97M-V": -0.44}, "agreement": "The slab's 4 methods with dispersion agree on the sign, and span 0.20 eV, or 69% of r²SCAN+rVV10's value. RPBE, without dispersion, has the opposite sign to r²SCAN+rVV10.", "zero_point_term_to_add_eV": {"r²SCAN+rVV10": 0.04}}, {"quantity": "reaction energy", "definition": "The energy of the products apart less that of the reactants apart. It's negative where the step releases energy. The surface after was relaxed from this path's end, and may not be in its lowest form.", "eV": {"r²SCAN+rVV10": -0.28, "CCSD(T) on a cluster": -0.33, "HSE06-D3(BJ)": -0.38, "rev-vdW-DF2": -0.31, "RPBE": -0.06, "ωB97M-V": -0.32}, "agreement": "The slab's 4 methods with dispersion agree on the sign, and span 0.10 eV, or 36% of r²SCAN+rVV10's value. RPBE, without dispersion, has the same sign as r²SCAN+rVV10.", "zero_point_term_to_add_eV": {"r²SCAN+rVV10": -0.01}}, {"quantity": "reaction energy before anything leaves", "definition": "The energy of the path's end less that of the reactants apart.", "eV": {"r²SCAN+rVV10": -0.43, "CCSD(T) on a cluster": -0.53, "HSE06-D3(BJ)": -0.6, "rev-vdW-DF2": -0.46, "RPBE": 0.03, "ωB97M-V": -0.52}, "agreement": "The slab's 4 methods with dispersion agree on the sign, and span 0.17 eV, or 40% of r²SCAN+rVV10's value.", "zero_point_term_to_add_eV": {"r²SCAN+rVV10": 0.02}}, {"quantity": "desorption energy of what leaves", "definition": "The energy of the products apart less that of the path's end. It includes the surface's relaxation afterwards, and no barrier to it was searched for.", "eV": {"r²SCAN+rVV10": 0.15, "CCSD(T) on a cluster": 0.19, "HSE06-D3(BJ)": 0.22, "rev-vdW-DF2": 0.16, "RPBE": -0.09, "ωB97M-V": 0.2}, "agreement": "The slab's 4 methods with dispersion agree on the sign, and span 0.07 eV, or 47% of r²SCAN+rVV10's value. RPBE, without dispersion, has the opposite sign to r²SCAN+rVV10.", "zero_point_term_to_add_eV": {"r²SCAN+rVV10": -0.03}}], "rate_constants": {"about": "log₁₀ of rates in s⁻¹ over one saddle at one site, by harmonic transition-state theory. Each takes its method's energies, and r²SCAN+rVV10's quantum vibrations of the atoms that the zero-point terms cover, with those under 50 cm⁻¹ raised to that. The spread is that of the methods with dispersion. It isn't the whole error, since tunnelling, other paths, anharmonic motion and the other atoms' entropy are left out. None is given where a barrier is too low for the theory, or from a molecule that the method binds by under 3kT. They haven't been checked against measurements, and aren't rates of growth or etching.", "tables": [{"of": "From the gas over the saddle. It's for a free site and an ideal gas at 1 Torr, and holds while adsorbed molecules mostly desorb again. None is given where they would mostly fill the site.", "rates": [{"celsius": 400, "log10_per_second": {"r²SCAN+rVV10": -9.4, "CCSD(T) on a cluster": -9.6, "HSE06-D3(BJ)": -8.0, "rev-vdW-DF2": -8.5, "RPBE": -12.4, "ωB97M-V": -8.6}, "spread_in_decades": 1.6}, {"celsius": 600, "log10_per_second": {"r²SCAN+rVV10": -6.6, "CCSD(T) on a cluster": -6.7, "HSE06-D3(BJ)": -5.5, "rev-vdW-DF2": -5.9, "RPBE": -8.9, "ωB97M-V": -6.0}, "spread_in_decades": 1.2}, {"celsius": 800, "log10_per_second": {"r²SCAN+rVV10": -4.8, "CCSD(T) on a cluster": -4.9, "HSE06-D3(BJ)": -3.9, "rev-vdW-DF2": -4.2, "RPBE": -6.7, "ωB97M-V": -4.3}, "spread_in_decades": 1.0}, {"celsius": 1000, "log10_per_second": {"r²SCAN+rVV10": -3.5, "CCSD(T) on a cluster": -3.6, "HSE06-D3(BJ)": -2.8, "rev-vdW-DF2": -3.0, "RPBE": -5.1, "ωB97M-V": -3.1}, "spread_in_decades": 0.8}]}, {"of": "From the adsorbed complex over the saddle. The molecule can desorb instead, so this doesn't rank gases by how readily they react.", "rates": [{"celsius": 400, "log10_per_second": {"r²SCAN+rVV10": -0.6, "CCSD(T) on a cluster": -1.8, "HSE06-D3(BJ)": -0.7, "rev-vdW-DF2": 0.2, "RPBE": null, "ωB97M-V": -0.9}, "spread_in_decades": 2.0}, {"celsius": 600, "log10_per_second": {"r²SCAN+rVV10": 2.4, "CCSD(T) on a cluster": 1.6, "HSE06-D3(BJ)": 2.4, "rev-vdW-DF2": 3.1, "RPBE": null, "ωB97M-V": 2.2}, "spread_in_decades": 1.5}, {"celsius": 800, "log10_per_second": {"r²SCAN+rVV10": null, "CCSD(T) on a cluster": 3.7, "HSE06-D3(BJ)": 4.3, "rev-vdW-DF2": null, "RPBE": null, "ωB97M-V": 4.2}}, {"celsius": 1000, "log10_per_second": {"r²SCAN+rVV10": null, "CCSD(T) on a cluster": 5.1, "HSE06-D3(BJ)": 5.7, "rev-vdW-DF2": null, "RPBE": null, "ωB97M-V": 5.5}}]}, {"of": "Backwards from the path's end over the saddle. The molecule can desorb instead, so this doesn't rank gases by how readily they react.", "rates": [{"celsius": 400, "log10_per_second": {"r²SCAN+rVV10": null, "CCSD(T) on a cluster": null, "HSE06-D3(BJ)": -3.0, "rev-vdW-DF2": null, "RPBE": null, "ωB97M-V": null}}]}]}, "notes": ["HSE06-D3(BJ)'s values are less sure, since the program warned of the saddle (dispersion reference change)."], "states": {"about": "All of these are r²SCAN+rVV10's, unless a key names another method. An atom's number is its place in the cell, and a bonded neighbour is any atom within about 1.3 times the sum of the covalent radii, which at a saddle can be a mere contact. Energies count from the surface before the step, with any arriving gas far away. An imaginary wavenumber is from DFT's curvature along a direction that the optimiser's model gave, so its size is a lower limit. Stiff vibrations are the harmonic ones above 1300 cm⁻¹, of the atoms around the reacting bonds alone. Bader's charges are left out where their basins were doubtful, and on a slab with covalent bonds between like atoms, where their signs can mislead. Löwdin's are on another scale, and are too positive by the electrons that their orbitals miss, as their mean shows. A slab's gap and edges are those of the whole thin slab at its k-points, surface states and underside included, so they aren't the material's own. Those points omit Γ, so they can overstate even the slab's gap, and serve only to compare states. Where a molecule has no bound empty level, its LUMO is a state of its box. The dipole is the whole cell's, and is positive where its positive end is on top.", "in_order": [{"state": "the surface before the step", "is": "a minimum", "lengths_Å": {"Si11–H159": 1.49}, "stiff_vibrations_per_cm": [2159, 2165], "bonded_neighbours_Å": {"Si11": "H159 1.49, Si23 2.33, Si27 2.33, Si12 2.40", "H159": "Si11 1.49"}, "loewdin_charges_e": {"Si11": 0.15, "H159": -0.04, "mean of all atoms": 0.04}, "gap_eV": {"r²SCAN+rVV10": 1.74, "HSE06-D3(BJ)": 2.22}, "band_edges_from_the_vacuum_eV": {"r²SCAN+rVV10": {"highest_filled": -5.13, "lowest_empty": -3.39}, "HSE06-D3(BJ)": {"highest_filled": -5.39, "lowest_empty": -3.17}}, "dipole_e_Å": 0.26}, {"state": "the arriving gas", "is": "a molecule of Si₂H₆", "lengths_Å": {"H166–Si162": 3.17, "Si161–Si162": 2.34, "Si161–H166": 1.48}, "stiff_vibrations_per_cm": [2209, 2214, 2215, 2216, 2224, 2225], "bonded_neighbours_Å": {"Si161": "H166 1.48, H167 1.48, H168 1.48, Si162 2.34", "Si162": "H165 1.48, H164 1.48, H163 1.48, Si161 2.34", "H166": "Si161 1.48"}, "loewdin_charges_e": {"Si161": 0.4, "Si162": 0.4, "H166": -0.07, "mean of all atoms": 0.05}, "homo_lumo_gap_eV": {"r²SCAN+rVV10": 7.19, "HSE06-D3(BJ)": 7.45}}, {"state": "the adsorbed complex", "is": "a minimum off the path, the lowest that was found with the gas whole, which may lie at another site", "energy_eV": -0.29, "lengths_Å": {"H166–Si162": 3.19, "Si161–Si162": 2.35, "Si161–H166": 1.49, "Si161–H154": 2.78, "Si162–H154": 2.78}, "stiff_vibrations_per_cm": [2152, 2163, 2191, 2200, 2201, 2205, 2209, 2214], "bonded_neighbours_Å": {"H154": "Si10 1.49", "Si161": "H166 1.49, H168 1.49, H167 1.49, Si162 2.35", "Si162": "H164 1.49, H165 1.49, H163 1.49, Si161 2.35", "H166": "Si161 1.49"}, "loewdin_charges_e": {"H154": -0.07, "Si161": 0.37, "Si162": 0.37, "H166": -0.07, "mean of all atoms": 0.04}, "gap_eV": {"r²SCAN+rVV10": 1.74, "HSE06-D3(BJ)": 2.22}, "dipole_e_Å": 0.23}, {"state": "the path's start", "is": "a minimum", "energy_eV": -0.25, "lengths_Å": {"Si161–Si11": 4.71, "Si161–H159": 3.86, "H166–Si162": 3.16, "Si161–Si162": 2.34, "Si161–H166": 1.49, "Si11–H159": 1.49}}, {"state": "the saddle", "is": "a saddle", "energy_eV": 1.53, "lengths_Å": {"Si161–Si11": 3.07, "Si161–H159": 2.24, "H166–Si162": 1.56, "Si161–Si162": 2.6, "Si161–H166": 1.82, "Si11–H159": 1.51}, "angles_deg": {"Si162–Si161–Si11": 150, "H166–Si161–Si11": 174, "H159–Si11–Si161": 44, "Si162–Si161–H159": 177, "H166–Si161–H159": 146, "Si11–H159–Si161": 108, "Si161–Si162–H166": 43, "Si161–H166–Si162": 100}, "imaginary_wavenumber_per_cm": 57, "stiff_vibrations_per_cm": [1741, 2051, 2098, 2116, 2168, 2171, 2240, 2266], "bonded_neighbours_Å": {"Si11": "H159 1.51, Si23 2.33, Si27 2.33, Si12 2.39", "H159": "Si11 1.51", "Si161": "H168 1.50, H167 1.51, H166 1.82, Si162 2.60", "Si162": "H165 1.48, H164 1.48, H163 1.49, H166 1.56, Si161 2.60", "H166": "Si162 1.56, Si161 1.82"}, "loewdin_charges_e": {"Si11": 0.16, "H159": -0.04, "Si161": 0.1, "Si162": 0.6, "H166": -0.01, "mean of all atoms": 0.04}, "gap_eV": {"r²SCAN+rVV10": 1.73, "HSE06-D3(BJ)": 2.21}, "dipole_e_Å": 0.34}, {"state": "the path's end", "is": "a minimum", "energy_eV": -0.43, "lengths_Å": {"Si161–Si11": 2.34, "Si161–H159": 1.49, "H166–Si162": 1.48, "Si161–Si162": 4.54, "Si161–H166": 4.28, "Si11–H159": 3.16}, "stiff_vibrations_per_cm": [2159, 2197, 2206, 2211, 2223, 2231, 2234, 2240], "bonded_neighbours_Å": {"Si11": "Si27 2.33, Si23 2.33, Si161 2.34, Si12 2.40", "H159": "Si161 1.49", "Si161": "H167 1.49, H168 1.49, H159 1.49, Si11 2.34", "Si162": "H166 1.48, H163 1.48, H164 1.48, H165 1.48", "H166": "Si162 1.48"}, "loewdin_charges_e": {"Si11": 0.0, "H159": -0.07, "Si161": 0.4, "Si162": 0.54, "H166": -0.08, "mean of all atoms": 0.04}, "gap_eV": {"r²SCAN+rVV10": 1.74, "HSE06-D3(BJ)": 2.22}, "dipole_e_Å": 0.26}, {"state": "the surface after the step", "is": "a minimum", "lengths_Å": {"Si161–Si11": 2.35, "Si161–H159": 1.49, "Si11–H159": 3.16}, "stiff_vibrations_per_cm": [2160, 2199, 2209, 2212], "bonded_neighbours_Å": {"Si11": "Si27 2.33, Si23 2.33, Si161 2.35, Si12 2.40", "H159": "Si161 1.49", "Si161": "H167 1.49, H168 1.49, H159 1.49, Si11 2.35"}, "loewdin_charges_e": {"Si11": 0.0, "H159": -0.07, "Si161": 0.41, "mean of all atoms": 0.04}, "gap_eV": {"r²SCAN+rVV10": 1.74, "HSE06-D3(BJ)": 2.22}, "band_edges_from_the_vacuum_eV": {"r²SCAN+rVV10": {"highest_filled": -5.13, "lowest_empty": -3.4}, "HSE06-D3(BJ)": {"highest_filled": -5.4, "lowest_empty": -3.18}}, "dipole_e_Å": 0.26}, {"state": "the leaving gas", "is": "a molecule of SiH₄", "lengths_Å": {"H166–Si162": 1.48}, "stiff_vibrations_per_cm": [2238, 2242, 2243, 2244], "bonded_neighbours_Å": {"Si162": "H166 1.48, H163 1.48, H164 1.48, H165 1.48", "H166": "Si162 1.48"}, "loewdin_charges_e": {"Si162": 0.56, "H166": -0.08, "mean of all atoms": 0.05}, "homo_lumo_gap_eV": {"r²SCAN+rVV10": 8.81, "HSE06-D3(BJ)": 9.02}}]}, "structures": {"about": "Positions in Å of the reacting groups and the atoms that hold them, with the vacuum along +z. The slab is periodic in its plane, so two bonded atoms may be printed a cell apart. The minima and saddles are r²SCAN+rVV10's.", "the path's start": "Si11 8.12 7.46 15.21; Si12 10.52 7.46 15.21; Si23 7.55 5.60 13.94; Si27 7.55 9.32 13.94; H159 7.54 7.46 16.58; Si161 8.95 4.83 19.03; Si162 9.67 2.61 19.03; H163 9.13 1.91 20.22; H164 9.21 1.89 17.81; H165 11.16 2.55 19.08; H166 9.50 5.52 20.23; H167 9.41 5.56 17.82; H168 7.47 4.90 19.09", "the saddle": "Si11 8.15 7.46 15.19; Si12 10.54 7.47 15.21; Si23 7.54 5.58 13.97; Si27 7.55 9.33 13.92; H159 7.52 7.59 16.56; Si161 8.50 6.12 17.93; Si162 9.63 4.30 19.41; H163 9.60 3.84 20.83; H164 9.14 3.19 18.56; H165 11.00 4.76 19.11; H166 8.62 5.47 19.63; H167 8.78 7.39 18.68; H168 7.04 5.93 18.26", "the path's end": "Si11 8.11 7.46 15.22; Si12 10.51 7.45 15.20; Si23 7.55 5.60 13.93; Si27 7.55 9.32 13.93; H159 6.02 8.54 17.34; Si161 7.11 7.53 17.34; Si162 8.93 3.81 19.21; H163 9.61 3.87 20.53; H164 9.36 2.58 18.50; H165 9.31 5.00 18.40; H166 7.46 3.79 19.40; H167 8.10 7.91 18.38; H168 6.53 6.21 17.69"}, "run_times": ["relaxations with the learned potential PET-MAD and D3(BJ) (160 atoms): 23 s on 8 vCPUs (AMD EPYC).", "search for the step's paths with the learned potential PET-MAD and D3(BJ) (168 atoms): 6,722 s on 16 vCPUs (AMD EPYC).", "r²SCAN+rVV10 relaxation in our DFT code, with the learned potential PET-MAD choosing the steps, 5 runs (160 to 168 atoms): 92 to 240 s each on 16 vCPUs (AMD EPYC).", "r²SCAN+rVV10 single point in our DFT code, with a search for lower electronic states, 8 runs (160 to 168 atoms): 140 to 271 s each on 16 vCPUs (AMD EPYC, Intel Xeon).", "r²SCAN+rVV10 relaxation of a molecule in our DFT code, with the learned potential PET-MAD choosing the steps, 2 runs (5 to 8 atoms): 16 to 38 s each on 8 vCPUs (AMD EPYC).", "r²SCAN+rVV10 single point of a molecule in our DFT code, with a search for lower electronic states, 2 runs (5 to 8 atoms): 25 to 38 s each on 8 vCPUs (AMD EPYC, Intel Xeon).", "r²SCAN+rVV10 search for saddles and their ends in our DFT code, with the learned potential PET-MAD choosing the steps (168 atoms): 2,476 s on 16 vCPUs (AMD EPYC).", "rev-vdW-DF2 single point of a molecule in our DFT code, with a search for lower electronic states, 2 runs (5 to 8 atoms): 11 to 26 s each on 8 vCPUs (AMD EPYC).", "RPBE single point of a molecule in our DFT code, with a search for lower electronic states, 2 runs (5 to 8 atoms): 6 to 15 s each on 8 vCPUs (AMD EPYC).", "HSE06-D3(BJ) single point of a molecule in our DFT code, with a search for lower electronic states, 2 runs (5 to 8 atoms): 13 to 24 s each on 8 vCPUs (AMD EPYC).", "ωB97M-V single point of a molecule in our DFT code, with a search for lower electronic states, 2 runs (5 to 8 atoms): 54 to 62 s each on 8 vCPUs (AMD EPYC).", "rev-vdW-DF2 single point in our DFT code, with a search for lower electronic states (160 atoms): 81 s on 16 vCPUs (AMD EPYC).", "RPBE single point in our DFT code, with a search for lower electronic states (160 atoms): 71 s on 16 vCPUs (Intel Xeon).", "HSE06-D3(BJ) single point in our DFT code, with a search for lower electronic states (160 atoms): 21 s on one H200.", "ωB97M-V single point in our DFT code, with a search for lower electronic states (160 atoms): 78 s on one H200.", "rev-vdW-DF2 single points on 4 structures in our DFT code, with a search for lower electronic states (168 atoms): 420 s on 16 vCPUs (AMD EPYC).", "RPBE single points on 4 structures in our DFT code, with a search for lower electronic states (168 atoms): 363 s on 16 vCPUs (AMD EPYC).", "HSE06-D3(BJ) single points on 4 structures in our DFT code, with a search for lower electronic states (168 atoms): 78 s on one H200.", "ωB97M-V single points on 4 structures in our DFT code, with a search for lower electronic states (168 atoms): 302 s on one H200.", "r²SCAN+rVV10 force constants by finite differences in our DFT code, 5 runs (160 to 168 atoms): 594 to 1,441 s each on 16 vCPUs (AMD EPYC, Intel Xeon).", "r²SCAN+rVV10 force constants by finite differences in our DFT code, 2 runs (5 to 8 atoms): 80 to 93 s each on 8 vCPUs (AMD EPYC).", "single points of a molecule or a capped cluster in HSE06-D3(BJ), ωB97M-V, r²SCAN+rVV10, in a triple-zeta basis, in our DFT code, 7 runs (5 to 22 atoms): 4 to 11 s each on 8 vCPUs (AMD EPYC).", "CCSD(T) of a molecule or a capped cluster in a triple-zeta basis, with MP2 in a quadruple-zeta one, in our DFT code, 4 runs (5 to 17 atoms): 4 to 58 s each on 8 vCPUs (AMD EPYC).", "CCSD(T) of a molecule or a capped cluster in a triple-zeta basis, with MP2 in a quadruple-zeta one, in our DFT code, 3 runs (22 atoms): 100 to 125 s each on 16 vCPUs (AMD EPYC)."]}